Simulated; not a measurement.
{"formula": "GdPd2Ge2", "space_group": "I4/mmm", "property": "surface energy and work function", "of": {"face": "(0 0 1)", "terminations": ["Gd, with Ge at 1.22 Å beneath it as cut", "Ge, with 2 Pd at 1.32 Å beneath it as cut"]}, "method": {"name": "r²SCAN on a slab", "program": "dft", "known_error": "In our r²SCAN tests on four faces of Fe and Ni, work functions were 0.25 to 1.0 eV too low, and Fe's mean surface energy matched measurement; other magnets' are untested."}, "notes": ["The slab was started in the crystal's magnetic order, and no other was tried at the face.", "The surface stress is rough: in our test on one face of a metal, it went from 0.8 to 1.9 N/m with the mesh and the thickness.", "The moments are sizes, for each element's outermost atoms, however deep those lie. Each is within a sphere whose radius is about 0.4 of its atom's shortest bond, so a change in that bond at the face changes the value by that alone.", "The cut breaks 22.1 Gd–Ge (3.25 Å), 22.1 Gd–Pd (3.31 Å) and 5.5 Ge–Ge (2.43 Å) bonds per nm², for the two new faces together.", "The slab's two sides differ, so its energy and stress are their means, and any pair of numbers is in the order of the terminations.", "The slab is bare and stoichiometric. A learned potential (PET-OMat, with Tb for Gd) chose its cut and starting positions, from which r²SCAN relaxed it, with its middle held. A reconstruction may have been missed, and no other thickness was tried.", "The remaining notes are on the crystal's structure and ground state.", "r²SCAN can choose the wrong magnetic order in a metal."], "structure": {"cell": {"a": 4.258, "c": 10.14}, "sites": [["Gd", "2a", 0, 0, 0], ["Pd", "4d", 0, 0.5, 0.25], ["Ge", "4e", 0, 0, 0.3799]], "relaxed_in": "r²SCAN", "starting_structure": "a calculated one from the Materials Project", "slab": {"atoms": 30, "thickness_A": 15.2, "surface_cell": {"a": 4.26, "b": 8.52, "gamma": 90.0}}}, "values": {"mean_surface_energy_J_per_m2": 1.35, "work_function_eV": [2.76, 4.49], "mean_tensile_surface_stress_averaged_over_directions_N_per_m": 0.4, "outer_atoms_move_out_from_slab_middle_A": [{"Gd": -0.43}, {"Ge": -0.09}], "moment_within_spheres_of_topmost_atoms_μB": [{"Gd": 7.13}, {"Gd": 7.14}], "their_moment_within_spheres_in_the_crystal_μB": [{"Gd": 7.13}, {"Gd": 7.13}]}, "ground_state": {"method": "r²SCAN", "program": "dft", "energy_above_hull_meV_per_atom": 0, "magnetic_order": "antiferromagnetic"}, "notes_on_the_results": {"notes": ["Another cut of this face gives 1.35 J/m²."]}, "run_times": {"this_property": ["The learned potential PET-OMat, first guess at the structure, which DFT may not use (10 atoms): 7 s on 4 vCPUs (Intel Xeon).", "The learned potential PET-OMat, screening and relaxations of candidate slabs, 3 runs (at most 96 atoms): from 43 s (1 face) to 2.9 min (12 faces) on 16 vCPUs (AMD EPYC), summing to 4.9 min.", "r²SCAN relaxation in a fixed cell, 5 runs (spin-polarised, cell with vacuum): from 73 s (30 atoms, 45 k-points, 4 steps) to 8.6 min (60 atoms, 27 k-points, 7 steps) on 16 vCPUs (AMD EPYC), summing to 16 min.", "r²SCAN single point, 10 runs (spin-polarised): from 25 s (10 atoms, 1,183 k-points) to 7.0 min (60 atoms, 52 k-points, cell with vacuum) on 16 vCPUs (AMD EPYC), summing to 23 min.", "Together these used 12 vCPU-hours.", "These runs were for 5 cuts of its faces together."]}}